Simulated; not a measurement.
{"formula": "InNbOCl4", "space_group": "C2", "property": "relaxed structure and formation energy", "method": {"name": "r²SCAN+rVV10", "program": "dft", "known_error": "On layered crystals in our tests, it missed measured formation enthalpies by 0.08 eV per atom and volumes by 1.9% on average. Its competing phases and elements may have used any of our builds. Put on one zero, their energies agreed within 0.13 meV per atom in nine of ten, but about one magnetic run in fifty ended in another state."}, "notes": ["The hull is built from a list of measured and predicted phases of these elements, in the same method. Most of those were relaxed by a learned potential and then loosely by DFT, which in a few left the potential's cell as it was.", "In our tests the cohesive energies of 22 transition metals missed by 0.4 eV per atom on average, and a compound carries its elements' errors in proportion.", "A label such as Cl1 counts that element's sites, in the structure's order.", "The formation energy is relative to fcc In, bcc Nb, O₂ molecules and Cl₂ molecules.", "Our list of phases has no other structure of this formula, so none was compared.", "The gap of a halide in r²SCAN+rVV10 is typically 25 to 35% too narrow, by our tests."], "values": {"formation_energy_eV_per_atom": -1.725, "energy_above_hull_meV_per_atom": 66, "cohesive_energy_eV_per_atom": 4.23, "band_gap_eV": 1.26, "gap_is_direct": false, "least_direct_gap_eV": 1.55, "density_g_per_cm3": 3.67, "volume_Å3_per_atom": 23.61, "magnetic_order": "none", "dimensions_of_bonding": 2, "is_polar": true, "nearest_neighbours_Å": {"Nb–O": 1.76, "Nb–Cl": 2.39, "In–Cl": 3.06}, "neighbours": {"In": "8 Cl at 3.06 to 3.43 Å [InCl₈ cube; 2 more Cl at 4.01 Å]", "Nb": "2 O at 1.76 and 2.20 Å and 4 Cl (2 at 2.39 and 2 at 2.40 Å) [NbO₂Cl₄ octahedron, uneven bonds, angles 84 to 96°]", "O": "2 Nb at 1.76 and 2.20 Å (180° apart)", "Cl1": "1 Nb at 2.39 Å and 2 In at 3.06 and 3.35 Å", "Cl2": "1 Nb at 2.40 Å and 2 In at 3.14 and 3.43 Å"}, "shortest_distances_of_other_pairs_Å": {"In–O": 3.66, "In–In": 3.96, "Nb–Nb": 3.96}, "lowest_mixture_of_other_formulas": [{"formula": "InCl3", "space_group": "C2/m", "share_of_atoms": 0.488, "formation_energy_eV_per_atom": -1.461, "structure_is_by_analogy": true}, {"formula": "Nb3O2Cl5", "space_group": "Pnnm", "share_of_atoms": 0.357, "formation_energy_eV_per_atom": -2.012, "structure_is_from": "the Materials Project"}, {"formula": "NbO2", "space_group": "I4_1/a", "share_of_atoms": 0.107, "formation_energy_eV_per_atom": -2.839, "structure_is_from": "the Materials Project"}, {"formula": "In7Cl9", "space_group": "Pa-3", "share_of_atoms": 0.048, "formation_energy_eV_per_atom": -1.137, "structure_is_from": "the Materials Project"}], "energy_above_that_mixture_meV_per_atom": 66}, "structure": {"cell": {"a": 12.034, "b": 3.962, "c": 7.314, "beta": 108.58}, "sites": [["In", "2a", 0, 0, 0], ["Nb", "2b", 0, 0.4936, 0.5], ["O", "2b", 0, 0.0482, 0.5], ["Cl", "4c", 0.1424, 0.5586, 0.337], ["Cl", "4c", 0.149, 0.5604, 0.8075]], "relaxed_in": "r²SCAN+rVV10", "before_relaxation": {"source": "a calculated one from the Alexandria database", "space_group": "C2", "cell": {"a": 13.61, "b": 4.072, "c": 7.448, "beta": 106.88}, "sites": [["In", "2a", 0, 0, 0], ["Nb", "2b", 0, 0.513, 0.5], ["O", "2b", 0, 0.0741, 0.5], ["Cl", "4c", 0.128, 0.5833, 0.3364], ["Cl", "4c", 0.1304, 0.5844, 0.7975]]}}, "notes_on_the_results": {"notes": ["DFT reaches this structure both by itself and after a learned potential has taken the relaxation's first steps. No distortion of lower symmetry was looked for, except any that an order of spins or orbitals brings, so the crystal may be unstable against one.", "Through its 8 Cl, In shares faces with 2 In, and edges with 4 Nb. Through its 2 O and 4 Cl, Nb shares edges with 4 In, and corners with 2 Nb (Nb–O–Nb 180°).", "The strongest bonds, judged by their lengths, form layers, and the shortest contact between those is Cl–Cl at 3.52 Å.", "No moments survive from a start with parallel spins.", "The band gap is indirect, from the zone-boundary point k = (0, 0, 0.5) to the zone-boundary point k = (0.5, 0.5, 0). The least direct gap lies at the zone-boundary point k = (0, 0, 0.5). Here k is in the reciprocal axes of the conventional cell."]}, "run_times": {"relaxation_and_ground_state": ["The learned potential PET-MAD, first guess at the structure, which DFT may not use (7 atoms): 13 s on 4 vCPUs (Intel Xeon).", "r²SCAN+rVV10 single point, 2 runs (7 atoms, 60 k-points, spin-polarised): 17 to 19 s each on 4 vCPUs (Intel Xeon).", "r²SCAN+rVV10 relaxation, 3 runs (7 atoms): from 15 s (36 k-points, 5 steps) to 35 s (60 k-points, 8 steps) on 4 vCPUs (Intel Xeon), summing to 75 s.", "r²SCAN+rVV10 relaxation (7 atoms, 240 k-points, 3 steps): 23 s on 16 vCPUs (Intel Xeon).", "r²SCAN+rVV10 single point with band energies (7 atoms, 72 k-points, bands at 138 k-points): 9 s on 16 vCPUs (Intel Xeon).", "r²SCAN+rVV10 single point with band energies (7 atoms, 72 k-points, bands at 38 k-points): 17 s on 4 vCPUs (Intel Xeon).", "Together these used 18 vCPU-minutes."]}}